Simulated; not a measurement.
{"formula": "Zn3P2", "space_group": "P4_2/nmc", "property": "the band gap in the modified Becke–Johnson potential, a semilocal stand-in for a hybrid", "method": {"name": "the mBJ potential, starting from the crystal as relaxed in r²SCAN", "program": "VASP 6.6.1", "run_in": "mBJ", "in_general": "Tran and Blaha's potential (2009) is made for gaps. It is self-consistent on the ground state's structure and magnetic order, without spin–orbit coupling. In our tests against measured gaps, it erred by 0.2 eV without bias for 29 common s–p semiconductors, where r²SCAN was 0.55 too low. mBJ averaged 0.7 too low for wide-gap insulators, 0.4 for empty d shells and 1.3 for copper(I). Open d shells can be far off. VASP gives the potential and its levels, and our own scripts find the band edges.", "caveats": ["The authors of mBJ fitted its two parameters to the measured band gaps of 23 solids, and this crystal may have been among them."]}, "structure": {"origin_choice": 2, "cell": {"a": 8.03, "c": 11.336}, "sites": [["Zn", "8g", 0.25, 0.0335, 0.1354], ["Zn", "8g", 0.25, 0.5029, 0.3972], ["Zn", "8g", 0.25, 0.5336, 0.8568], ["P", "4c", 0.75, 0.25, 0.0029], ["P", "4d", 0.25, 0.25, 0.4957], ["P", "8f", 0.0038, 0.9962, 0.25]], "relaxed_in": "r²SCAN", "starting_structure": "a measured one from the Crystallography Open Database"}, "values": {"band_gap_in_mBJ_in_eV": 1.24, "excess_of_the_least_direct_gap_over_the_band_gap_in_mBJ_in_eV": 0}, "notes_on_the_results": {"notes": ["Band gap in mBJ, by VASP, on the structure that r²SCAN gave: 1.24 eV, direct, at Γ.", "The potential's strength c, which follows from the cell's mean of |∇ρ|/ρ, is 1.22. Becke and Johnson's own potential has c = 1.", "Band gap in r²SCAN itself, by our DFT code in the ground state: 0.68 eV, direct, at Γ."]}, "run_times": {"this_calculation": ["VASP, mBJ ground state and band-edge search (40 atoms, 36 k-points): 30 min on 16 vCPUs (Intel Xeon)."]}}